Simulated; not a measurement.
{"formula": "Zr3Ni4Sb2As2", "space_group": "I-42m", "property": "lattice thermal conductivity", "of": {"temperature_K": 600}, "method": {"name": "the phonons' Boltzmann equation with three-phonon, four-phonon and isotope scattering, and wave-like tunnelling between branches, on forces from r²SCAN", "program": "The DFT code, phono3py 4.13 and FourPhonon 1.3, with our own scripts for the force constants", "known_error": "In our test of r²SCAN near 300 K on 44 crystals that are bonded in three dimensions, it lay typically 13% above single crystals' measured values and 50% above polycrystals', and one in ten was off by a factor of 2."}, "notes": ["The crystal is taken as perfectly ordered, and any mixing of its elements on one kind of site, as in a solid solution, would usually lower the conductivity, and greatly if their masses differ widely.", "The conductivity is a mean over directions, for the perfect lattice as it is at 0 K, whether or not that survives to this temperature.", "The force constants were fitted to the forces in 126 randomly displaced supercells, with Born charges found by perturbation theory with r²SCAN.", "The strongest bonds set the cubic forces' share, which says little of a loosely held atom.", "The carriers' medians are weighted by the heat that each mode carries, and that of the free path needn't be the product of the other two. These medians follow whichever modes still carry the heat, so more scattering can raise them.", "Branches are counted from the lowest at each wavevector.", "The phonons' mesh has 810 wavevectors, and a listed mode's share of the heat is that of all its equivalent wavevectors together. The modes nearest Γ also stand for the longer waves that the mesh misses, so their shares, and those of the lowest frequencies, depend on the mesh.", "Tunnelling between branches is in the conductivity, and is left out of the shares of the heat and of the medians.", "An element's sites are numbered in the order in which the structure lists them.", "Wavevectors q are in the reciprocal axes of the conventional cell.", "The values leave out spin–orbit coupling."], "caution": "The crystal's structure or ground state is in some doubt; see the notes after the results.", "structure": {"cell": {"a": 5.995, "c": 11.486}, "sites": [["Zr", "2a", 0, 0, 0], ["Zr", "4d", 0, 0.5, 0.25], ["Ni", "8i", 0.2433, 0.2433, 0.1225], ["Sb", "4e", 0, 0, 0.2653], ["As", "4c", 0, 0.5, 0]], "relaxed_in": "r²SCAN", "starting_structure": "a calculated one from the Open Quantum Materials Database"}, "values": {"conductivity_W_per_m_K": 3.4, "conductivity_by_axis_W_per_m_K": {"a": 3.5, "b": 3.5, "c": 3.4}, "isotopically_pure_conductivity_W_per_m_K": 3.5, "conductivity_in_100_nm_grains_W_per_m_K": 2.6, "conductivity_by_axis_within_one_100_nm_grain_W_per_m_K": {"a": 2.7, "b": 2.7, "c": 2.5}, "frequency_below_which_heat_is_carried_in_100_nm_grains_cm-1": {"50%": 73, "90%": 171}, "percent_of_heat_by_the_lowest_three_branches_in_100_nm_grains": 71, "lattice_thermal_diffusivity_mm2_per_s": 1.6, "isochoric_heat_capacity_MJ_per_m3_K": 2.17, "heat_carriers": {"median_free_path_nm": 22, "median_speed_km_per_s": 2.8, "median_lifetime_ps": 6.5, "percent_of_heat_capacity_that_carries_half_the_heat": 1.0}, "frequency_below_which_heat_is_carried_cm-1": {"50%": 62, "90%": 157}, "percent_of_heat_by_frequency_cm-1": {"0 to 20": 7, "20 to 40": 22, "40 to 60": 20, "60 to 80": 19, "80 to 100": 10, "100 to 120": 3, "120 to 140": 4, "140 to 160": 5, "160 to 180": 4, "180 to 200": 2, "over 200": 3}, "percent_of_heat_by_branch": {"1": 22, "2": 28, "3": 28, "4": 1, "5": 1, "6": 1, "7 to 33": 18}, "modes_that_carry_the_most_heat": [{"branch": 3, "at": "q = (1/9, 0, 0)", "equivalent_wavevectors": 4, "frequency_cm-1": 34, "speed_km_per_s": 5.4, "lifetime_ps": 30, "percent_of_heat": 5.0}, {"branch": 3, "at": "q = (1/9, 0, 1/5)", "equivalent_wavevectors": 8, "frequency_cm-1": 45, "speed_km_per_s": 5.1, "lifetime_ps": 14, "percent_of_heat": 3.6}, {"branch": 2, "at": "q = (1/9, 0, 1/5)", "equivalent_wavevectors": 8, "frequency_cm-1": 26, "speed_km_per_s": 3.0, "lifetime_ps": 39, "percent_of_heat": 3.4}, {"branch": 3, "at": "q = (0, 0, 1/5)", "equivalent_wavevectors": 2, "frequency_cm-1": 31, "speed_km_per_s": 5.2, "lifetime_ps": 38, "percent_of_heat": 2.7}, {"branch": 2, "at": "q = (1/9, 0, 0)", "equivalent_wavevectors": 4, "frequency_cm-1": 19, "speed_km_per_s": 3.0, "lifetime_ps": 46, "percent_of_heat": 2.4}, {"branch": 1, "at": "q = (1/9, 0, 0)", "equivalent_wavevectors": 4, "frequency_cm-1": 18, "speed_km_per_s": 2.9, "lifetime_ps": 42, "percent_of_heat": 2.0}, {"branch": 3, "at": "q = (1/9, 1/9, 1/5)", "equivalent_wavevectors": 8, "frequency_cm-1": 55, "speed_km_per_s": 5.0, "lifetime_ps": 8.6, "percent_of_heat": 1.9}, {"branch": 1, "at": "q = (1/9, 0, 1/5)", "equivalent_wavevectors": 8, "frequency_cm-1": 25, "speed_km_per_s": 2.9, "lifetime_ps": 22, "percent_of_heat": 1.8}], "heat_capacity_weighted_anharmonic_linewidth_percent_of_frequency": 1.5, "cubic_forces_at_classical_thermal_displacements_percent_of_harmonic": 19, "four_phonon_percent_of_heat_carrying_phonons_scattering": 8, "tunnelling_percent_of_conductivity": 7}, "ground_state": {"method": "r²SCAN", "program": "dft", "energy_above_hull_meV_per_atom": 70, "magnetic_order": "none"}, "notes_on_the_results": {"notes": ["The conductivity would be 9% higher without four-phonon scattering, and unchanged in the relaxation-time approximation.", "Our own correction for the longest sound waves, which phono3py's mesh samples poorly, gives 11% of the conductivity.", "The grains' walls are taken to scatter every phonon. The conductivity in grains includes 0.25 W/(m K) of tunnelling, which was calculated again with the walls' scattering added to the modes' widths. The values by axis within one grain include tunnelling.", "Tunnelling isn't calculated again for the mean values without four-phonon scattering and with one isotope of each element, but is held at 0.25 W/(m K).", "By the fitted force constants, the lowest optical mode at Γ is 111 cm⁻¹, moving the atoms mostly perpendicular to c, with 46% of its kinetic energy on Sb, 33% on Zr (27% on Zr2) and 18% on As; and the lowest mode of the waves that double the cell, at the zone-boundary point q = (0, 0, 1), is 67 cm⁻¹, moving the atoms mostly perpendicular to c, with 42% of its kinetic energy on Sb, 32% on Zr (27% on Zr2) and 25% on Ni. A mode can be low because its atoms are heavy, so these shares needn't show which atom is held most loosely.", "A separate calculation of its harmonic spectrum, by frozen waves, found no imaginary mode at its own wavevectors.", "The remaining notes are on the crystal's structure and ground state.", "Without spin–orbit coupling, a narrow gap in r²SCAN of a compound of Sb, Te, Hg or Tl can be too wide as well as too narrow."]}, "run_times": {"this_property": ["Drawing of randomly displaced supercells: 1 s on 4 vCPUs (Intel Xeon).", "r²SCAN single point, 104 runs: from 7 s (33 atoms, 18 k-points) to 61 s (55 atoms, 16 k-points) on 16 vCPUs, summing to 38 min.", "r²SCAN single point, 26 runs (33 atoms): from 35 s (9 k-points) to 48 s (12 k-points) on 4 vCPUs (Intel Xeon), summing to 19 min.", "r²SCAN DFPT permittivity and Born charges with their ground state (11 atoms, 147 k-points, further k-points of its own for the field's response): 46 s on 16 vCPUs (Intel Xeon).", "phono3py and FourPhonon, phonon Boltzmann transport with three-phonon scattering and randomly sampled four-phonon processes, after a fit of force constants to given forces (11 atoms, 810 three-phonon q-points): 3.6 min on 16 vCPUs (AMD EPYC).", "Together these used 13 vCPU-hours."]}}